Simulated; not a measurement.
{"formula": "CsCu2BrCl2", "space_group": "P2_1/m", "property": "spin–orbit splittings at the band edges", "method": {"name": "r²SCAN with spin–orbit coupling", "program": "dft", "known_error": "In our tests on 11 semiconductors with no atom heavier than tellurium, r²SCAN's split-off energies were typically 5% under the measured ones (in Carrier and Wei, arXiv:cond-mat/0403409), while its gaps are usually too narrow, and its spin splittings have had only one test against measurement (Sakano et al., arXiv:1205.3005)."}, "notes": ["The bands, and so the gap, were made self-consistent with spin–orbit coupling, with no atom moved.", "The crystal has an inversion, which with time reversal keeps every level twofold, so no band's spins are split.", "The remaining notes are on the crystal's structure and ground state.", "r²SCAN binds monovalent Cu in halides too weakly against divalent Cu and the metal, by 0.3 to 0.5 eV for each Cu atom in our tests against measurement. So it makes the real CuCl, CuBr and CuI unstable, and halides with less Cu too stable.", "r²SCAN+rVV10 puts Cu's and Ag's filled d levels too high, so such a compound's gap is typically 1 to 2 eV too narrow, and can close."], "values": {"r²SCAN_gap_without_the_coupling_eV": 2.2, "r²SCAN_gap_with_the_coupling_eV": 2.18, "valence_top_at": "Γ", "conduction_bottom_at": "Γ", "valence_spin_splitting_meV": 0, "valence_spin_splitting_coefficient_α_eV_Å": 0, "conduction_spin_splitting_meV": 0, "conduction_spin_splitting_coefficient_α_eV_Å": 0}, "structure": {"cell": {"a": 7.528, "b": 5.697, "c": 7.452, "beta": 107}, "sites": [["Cs", "2e", 0.1583, 0.25, 0.3191], ["Cu", "4f", 0.379, 0.0227, 0.8386], ["Br", "2e", 0.6686, 0.25, 0.8989], ["Cl", "2e", 0.1137, 0.25, 0.7917], ["Cl", "2e", 0.6463, 0.25, 0.3955]], "relaxed_in": "r²SCAN+rVV10", "starting_structure": "a calculated one from the Open Quantum Materials Database"}, "ground_state": {"method": "r²SCAN+rVV10", "program": "dft", "energy_above_hull_meV_per_atom": 12, "magnetic_order": "none"}, "notes_on_the_results": {"notes": ["Without the coupling, neither edge is a threefold level that lies clear of the other bands, so no split-off energy is given."]}, "run_times": {"this_property": ["r²SCAN single point, 2 runs (12 atoms): 9 s (36 k-points) and 34 s (120 k-points) on 4 vCPUs (Intel Xeon).", "r²SCAN single point with band energies (12 atoms, 36 k-points, bands at 92 k-points): 8 s on 16 vCPUs (Intel Xeon).", "r²SCAN single point with band energies (12 atoms, 36 k-points, bands at 5 k-points): 16 s on 4 vCPUs (Intel Xeon).", "r²SCAN+SOC single point with band energies (12 atoms, 36 k-points, with a search for the band edges over many further k-points): 18 s on 16 vCPUs (Intel Xeon).", "Together these used 11 vCPU-minutes."]}}